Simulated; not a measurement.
{"formula": "Ag2SnTeSe2", "space_group": "Cmc2_1", "property": "point defect", "of": {"defect": "Sn vacancy"}, "method": {"name": "r²SCAN+rVV10 supercell at one k-point, searched from several starting structures in PBEsol, corrected for its size, and set against HSE06's band edges", "program": "VASP 6.6.1, with our DFT code for the band edges and the permittivity, and pydefect 0.10.1 for the correction"}, "notes": ["The remaining notes are on the crystal's structure and ground state.", "The ground state's two gaps alone don't show whether spin–orbit coupling has inverted the bands.", "r²SCAN+rVV10 puts Cu's and Ag's filled d levels too high, so such a compound's gap is typically 0.6 to 1.1 eV too narrow, and can close."], "caution": "Some of these results are doubtful; see the notes after them.", "structure": {"cell": {"a": 12.781, "b": 7.557, "c": 7.246}, "sites": [["Ag", "8b", 0.1724, 0.1549, 0], ["Sn", "4a", 0, 0.3161, 0.4534], ["Te", "4a", 0, 0.3271, 0.8446], ["Se", "8b", 0.1682, 0.1672, 0.3611]], "relaxed_in": "r²SCAN+rVV10", "starting_structure": "a calculated one from the Alexandria database"}, "values": {"host_band_gap_eV": 0.75, "stable_charges": [0, -1], "transition_levels": [{"charges": "0/-1", "above_valence_band_eV": 0.68, "below_conduction_band_eV": 0.06}], "formation_energy_with_fermi_level_at_valence_band_top_eV": {"+2": 1.86, "0": 1.26, "-1": 1.94, "-2": 2.71, "-3": 4.03}, "formation_energy_with_fermi_level_in_mid_gap_eV": 1.26, "growth_for_these_energies": {"favours_the_defect": "most", "chemical_potentials_from_elements_at_0_K_eV": {"Sn": -1.05}, "in_equilibrium_with": ["the phases into which the crystal would decompose, in its place", "elemental Te", "solid Ag₂Te from the Materials Project", "solid SnSe₂ from the Materials Project", "solid Ag₈SnSe₆ from the Materials Project"]}, "opposite_growth": {"chemical_potentials_from_elements_at_0_K_eV": {"Sn": -0.64}, "in_equilibrium_with": ["the phases into which the crystal would decompose, in its place", "solid Ag₂Te from the Materials Project", "solid SnSe₂ from the Materials Project", "solid AgSnSe₂ from the Materials Project", "solid AgSnTe₂ (structure by analogy)"], "adds_to_formation_energy_eV": 0.42}, "unpaired_electrons": {"0": 0, "-1": 1}}, "ground_state": {"method": "r²SCAN+rVV10", "program": "our DFT code", "energy_above_hull_meV_per_atom": 61, "magnetic_order": "none"}, "notes_on_the_results": {"notes": ["Charges from +2 to −4 were calculated, in a supercell of 48 atoms whose images lie 10.5 Å apart. There, at one mean-value k-point, away from Γ, VASP relaxed 45 defect structures with PBEsol, and then, with r²SCAN+rVV10, the best at each charge that the defect held. A relaxation stops, often at its first step in the second functional, once it is predicted to gain under 4 meV more in the first or 8 meV in the second, and that gain is counted. One that runs out of steps may have up to 50 meV left. The size correction (after Kumagai and Oba) uses a static permittivity of 10.7 to 12.9 by axis, from our DFT code's perturbation theory with r²SCAN. That functional gives this crystal a direct gap of only 0.27 eV, so the permittivity is a rough one, from a coarse k-mesh that avoids the points of high symmetry.", "Aligned by the mean electrostatic potential, HSE06's valence-band top lies 0.31 eV below r²SCAN+rVV10's, and its conduction-band bottom 0.21 eV above r²SCAN+rVV10's, whose gap is 0.22 eV with the supercell's settings. These values leave out spin–orbit coupling, which narrows the ground state's gap by 0.09 eV. Unless it is said below, a deep level stays put while those edges move, so its depth changes by that edge's shift.", "No positive state was found to be stable in the gap (though the crossing (+1/0) lies only 0.01 eV inside the valence band).", "At a charge of −1, with one unpaired electron and 42% of the atoms' spin on one Se, one Se atom nearby moves 2.2 Å, and then has 1 Se at 2.37 Å and 1 Ag at 2.51 Å. At a charge of 0, one Se atom nearby moves 2.3 Å, into the empty site, and then has 1 Se at 2.38 Å and 1 Te at 2.57 Å.", "At a charge of −2 it or the atoms near it can rearrange, but the best such structure that was found misses being stable by 0.02 eV where it comes nearest: one Se atom nearby moves 1.9 Å, and then has 1 Se at 2.42 Å, 1 Ag at 2.62 Å and 1 Te at 3.02 Å.", "These energies put the crystal 61 meV per atom above its competing phases of other formulas, so it is taken as level with them, which narrows the chemical potentials' range or fixes them.", "At a charge of 0 and −2 at least one starting structure didn't settle, or rearranged the whole cell, and is left out. At a charge of −2 or above, the vacancy's holes can bond the anions around it in many ways. So further starting structures brought those anions together, or moved one towards the empty site. The most promising new structures, if any, were also relaxed in r²SCAN+rVV10, and count where it finds them clearly lower. A still lower one isn't ruled out. Not every starting structure settled in the search for a distortion that traps a hole at a charge of −2, so a lower state at a charge of −1 may have been missed.", "These numbers aren't settled, and are only for information. With the Fermi level at the valence-band top, the formation energy came out at 1.27 eV at a charge of +1.", "With the Fermi level at the valence-band top, the formation energy is 5.46 eV at a charge of −4. By these runs that charge is never stable, and in a larger cell the defect may not keep it.", "No growth is in equilibrium with so unstable a crystal. Its own atoms' chemical potentials are on average 0.06 eV higher than those that are used, and one element's may be many times that, which would shift the formation energies, but not the levels.", "At a charge of +2 and −3, where it isn't stable, the last carriers may be the band's own, which only so small a cell holds near the defect. The size correction reaches 2.0 eV, so the energy at a charge of −3 is less sure. The level (0/−1) lies inside r²SCAN's own conduction band, and would leave the gap if it moved with that edge to HSE06's. The level (0/−1) lies so near the conduction-band bottom that the charge −1 may not be stable. Only the nearest neighbours are listed, so longer bonds may be left out."], "on_the_method": {"known_error": "This sort of defect wasn't checked systematically, but donors' levels deeper than 0.1 eV were 0.4 eV from measured ones on average, and anion vacancies' 0.6 eV; formation energies were 0.5 eV off for Schottky and Frenkel pairs, nearly all in halides, and a like calculation of neutral oxygen vacancies was 0.8 eV off."}}, "run_times": {"this_property": ["Our DFT code, r²SCAN single point, 2 runs (12 atoms): 8 s (36 k-points) and 26 s (5×5×5 k-mesh) on 4 vCPUs.", "Our DFT code, r²SCAN single point with band energies, 3 runs (12 atoms, 72 k-points): from 17 s (bands at 4 k-points) to 1.8 min (bands at 76 k-points) on 4 vCPUs (Intel Xeon), summing to 2.4 min.", "Our DFT code, HSE06 single point with band energies, 2 runs (12 atoms, 60 k-points): 3.6 min (bands at 2 k-points) and 4.6 min (bands at 5 k-points) on 16 vCPUs (AMD EPYC).", "Our DFT code, HSE06 single point (12 atoms, 60 k-points): 3.1 min on 16 vCPUs (AMD EPYC).", "Our DFT code, r²SCAN single point with band energies (12 atoms, 64 k-points, bands at 4 k-points): 22 s on 4 vCPUs (AMD EPYC).", "Our DFT code, r²SCAN DFPT permittivity and Born charges with their ground state (12 atoms, 3×3×3 k-mesh): 4.0 min on 16 vCPUs (AMD EPYC).", "Our DFT code, r²SCAN DFPT Γ-point phonons with their ground state (12 atoms, 3×3×3 k-mesh): 17 min on 16 vCPUs (AMD EPYC).", "pydefect, finite-size charge corrections, 42 runs: 2 to 3 s each on 4 vCPUs (AMD EPYC), summing to 1.9 min.", "Its runs, timed or not, include those on the perfect crystal, and any on an element, but not those behind its hull of competing phases."]}}